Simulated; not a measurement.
{"formula": "Zr2TiNi2Pd2As4", "space_group": "Pm", "property": "plasma frequency and Fermi velocity", "method": {"name": "r²SCAN", "program": "The DFT code and BoltzTraP2 26.3.1", "known_error": "In our tests on 28 metals, its plasma frequencies missed the measured ones by 13% in the median and were mostly too high, most of all in the magnets Fe and FeSn, at 1.7 and 2.6 times the measured."}, "notes": ["BoltzTraP2 interpolated the bands from 819 irreducible k-points. The sums over the Fermi surface are at 300 K, without spin–orbit coupling. The plasma frequency is Drude's, unscreened. All electrons are taken to have one mean free path λ, which isn't calculated. Correlations that make electrons heavier are left out."], "caution": "Some of these results are doubtful; see the notes after them.", "structure": {"cell": {"a": 6.4, "b": 3.799, "c": 7.487, "beta": 91.45}, "sites": [["Zr", "1a", 0, 0, 0], ["Zr", "1b", 0.0709, 0.5, 0.3714], ["Ti", "1a", 0.5012, 0, 0.8686], ["Ni", "1a", 0.3943, 0, 0.2426], ["Ni", "1b", 0.6772, 0.5, 0.127], ["Pd", "1a", 0.8971, 0, 0.6198], ["Pd", "1b", 0.1862, 0.5, 0.7459], ["As", "1a", 0.3305, 0, 0.5537], ["As", "1a", 0.7625, 0, 0.3013], ["As", "1b", 0.3089, 0.5, 0.0691], ["As", "1b", 0.7603, 0.5, 0.815]], "relaxed_in": "r²SCAN", "starting_structure": "a calculated one from the Open Quantum Materials Database"}, "values": {"plasma_frequency_eV": 0.97, "rms_fermi_velocity_1e5_m_per_s": 2.18, "resistivity_times_mean_free_path_1e-16_ohm_m2": 125, "lowest_plasma_frequency_eV": 0.78, "highest_plasma_frequency_eV": 1.06, "resistivity_times_mean_free_path_along_best_axis_1e-16_ohm_m2": 106, "resistivity_times_mean_free_path_along_worst_axis_1e-16_ohm_m2": 190}, "ground_state": {"method": "r²SCAN", "program": "dft", "energy_above_hull_meV_per_atom": 25, "magnetic_order": "none"}, "notes_on_the_results": {"notes": ["The plasma frequency is 1.06 eV along [101], 1.04 along b and 0.78 at 10° from [10−1], with a root mean square of 0.97. On their own k-mesh, these sums have 0.12 states per eV and atom at the Fermi level.", "The resistivity times λ is 106 × 10⁻¹⁶ Ω m² along b, 107 along [101] and 190 at 8° from [10−1], with a harmonic mean of 125.", "In this method it has few carriers, whose number rests on a slight overlap of the bands, so these figures are only rough."]}, "run_times": {"this_property": ["r²SCAN single point with band energies, 5 runs (11 atoms, 240 k-points): from 20 s (bands at 120 k-points) to 48 s (bands at 819 k-points) on 16 vCPUs (AMD EPYC), summing to 3.0 min.", "BoltzTraP2, band interpolation and Boltzmann transport, 3 runs (11 atoms, 5 bands): from 3 s (120 irreducible k-points) to 5 s (819 irreducible k-points) on 4 vCPUs (AMD EPYC), summing to 11 s.", "Together these used 49 vCPU-minutes."]}}